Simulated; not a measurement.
{"formula": "MgPd2PtO6", "space_group": "Cmmm", "property": "relaxed structure and formation energy", "method": {"name": "r²SCAN", "program": "dft", "known_error": "On oxides and halides in our tests, it missed measured formation enthalpies by 0.07 eV per atom and volumes by 1% on average. Its competing phases and elements may have used any of our builds. Put on one zero, their energies agreed within 0.13 meV per atom in nine of ten, but about one magnetic run in fifty ended in another state."}, "notes": ["A learned potential took the relaxation's first steps, and DFT finished it. No distortion of lower symmetry was looked for, except any that an order of spins or orbitals brings, so the crystal may be unstable against one.", "The values with spin–orbit coupling rest on a further run, with no atom moved. All the others leave it out. The states at the Fermi level that it has with the coupling are averaged over about 0.1 eV.", "The hull is built from a list of measured and predicted phases of these elements, in the same method. Most of those were relaxed by a learned potential and then loosely by DFT, which in a few left the potential's cell as it was.", "In our tests the cohesive energies of 22 transition metals missed by 0.4 eV per atom on average, and a compound carries its elements' errors in proportion.", "A label such as O1 counts that element's sites, in the structure's order.", "The formation energy is relative to hcp Mg, fcc Pd (ferromagnetic in r²SCAN, unlike the real metal; the moments lower that metal by about 10 meV per Pd atom), fcc Pt and O₂ molecules.", "Our list of phases has no other structure of this formula, so none was compared."], "caution": "Some of these results are doubtful; see the notes after them.", "structure": {"cell": {"a": 7.094, "b": 9.887, "c": 3.153}, "sites": [["Mg", "2a", 0, 0, 0], ["Pd", "4f", 0.25, 0.25, 0.5], ["Pt", "2b", 0.5, 0, 0], ["O", "4j", 0, 0.149, 0.5], ["O", "8p", 0.2101, 0.3737, 0]], "relaxed_in": "r²SCAN", "before_relaxation": {"source": "a calculated one from the Open Quantum Materials Database", "space_group": "Cmmm", "cell": {"a": 7.097, "b": 9.926, "c": 3.179}, "sites": [["Mg", "2a", 0, 0, 0], ["Pd", "4f", 0.25, 0.25, 0.5], ["Pt", "2b", 0.5, 0, 0], ["O", "4j", 0, 0.1461, 0.5], ["O", "8p", 0.2126, 0.3748, 0]]}}, "values": {"formation_energy_eV_per_atom": -1.06, "energy_above_hull_meV_per_atom": 39, "cohesive_energy_eV_per_atom": 4.32, "band_gap_eV": 0.05, "gap_is_direct": false, "least_direct_gap_eV": 0.07, "density_g_per_cm3": 7.93, "volume_Å3_per_atom": 11.06, "magnetic_order": "none", "formation_energy_with_spin_orbit_eV_per_atom": -1.063, "band_gap_with_spin_orbit_eV": 0.0, "states_at_fermi_level_with_spin_orbit_per_eV_per_atom": 0.06, "dimensions_of_bonding": 3, "is_polar": false, "nearest_neighbours_Å": {"Pt–O": 1.94, "Pd–O": 2.02, "Mg–O": 2.16}, "neighbours": {"Mg": "8 O (4 at 2.16 and 4 at 2.41 Å) [distorted MgO₈ cube]", "Pd": "6 O (4 at 2.02 and 2 at 2.04 Å) [PdO₆ octahedron, angles 77 to 103°]", "Pt": "4 O at 1.94 Å [PtO₄ square, angles 80 to 100°]", "O1": "2 Pd at 2.04 Å and 2 Mg at 2.16 Å", "O2": "1 Pt at 1.94 Å, 2 Pd at 2.02 Å and 1 Mg at 2.41 Å"}, "shortest_distances_of_other_pairs_Å": {"Mg–Mg": 3.15, "Pd–Pd": 3.15, "Pt–Pt": 3.15, "Mg–Pd": 3.43, "Pd–Pt": 3.43, "Mg–Pt": 3.55}, "lowest_mixture_of_other_formulas": [{"formula": "MgPd3O6", "space_group": "Cmmm", "share_of_atoms": 0.5, "formation_energy_eV_per_atom": -1.053, "structure_is_by_analogy": true}, {"formula": "MgPdPt2O6", "space_group": "Cmmm", "share_of_atoms": 0.5, "formation_energy_eV_per_atom": -1.146, "structure_is_from": "OQMD"}], "energy_above_that_mixture_meV_per_atom": 39}, "notes_on_the_results": {"notes": ["With a gap as narrow as this crystal's, r²SCAN can put the wrong valley lowest, as it does in Ge.", "Through its 8 O, Mg shares edges with 2 Mg, 8 Pd and 2 Pt. Through its 6 O, Pd shares edges with 4 Mg and 2 Pd, and corners with 2 Pd (Pd–O–Pd 121°) and 4 Pt. Through its 4 O, Pt shares edges with 2 Mg, and corners with 8 Pd.", "No lower state came from starting with parallel or opposed spins.", "The band gap is indirect, from the zone-boundary point k = (0, 0, 0.5) to a point near k = (0, 0.42, 0.5). At their nearest, the two edges' k-points lie 0.26 Å⁻¹ apart. The least direct gap lies at a point near k = (0, 0.42, 0.5). Here k is in the reciprocal axes of the conventional cell.", "With spin–orbit coupling any gap is at most 0.01 eV.", "In r²SCAN, a gap as narrow as this crystal's is often half the real one, or less."]}, "run_times": {"relaxation_and_ground_state": ["The learned potential PET-MAD, first guess at the structure, which DFT may not use (10 atoms): 14 s on 4 vCPUs (AMD EPYC).", "r²SCAN single point, 11 runs: from 7 s (10 atoms, 168 k-points, light settings) to 22 s (20 atoms, 84 k-points, spin-polarised, light settings) on 4 vCPUs (AMD EPYC), summing to 2.3 min.", "r²SCAN single point, 2 runs (20 atoms, 96 k-points, spin-polarised, light settings): 9 to 11 s each on 16 vCPUs (AMD EPYC).", "r²SCAN relaxation (10 atoms, 168 k-points, 6 steps): 12 s on 4 vCPUs (AMD EPYC).", "r²SCAN single point with band energies (10 atoms, 432 k-points, bands at 336 k-points): 11 s on 16 vCPUs (AMD EPYC).", "r²SCAN single point with band energies, 2 runs (10 atoms, 432 k-points): 11 s (bands at 15 k-points) and 11 s (bands at 10 k-points) on 4 vCPUs (AMD EPYC).", "r²SCAN+SOC single point with band energies (10 atoms, 256 k-points, bands at 11 k-points): 10 s on 16 vCPUs (AMD EPYC).", "r²SCAN+SOC single point with density of states (10 atoms, 189 k-points, 1,512-point k-mesh for the density of states): 72 s on 16 vCPUs (AMD EPYC).", "Together these used 43 vCPU-minutes."]}}